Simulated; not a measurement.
{"formula": "C18H16BrS8", "space_group": "P-1", "property": "orbital make-up of the electronic states", "method": {"name": "r²SCAN+rVV10, with Löwdin's projections of the states", "program": "our DFT code", "known_error": "In our tests on 61 crystals, our DFT code and VASP agreed within 0.05 eV on a centre and 1 point on a share nine times in ten, but another choice of orbitals often changes a share by 10 to 60% of itself, and typically moves a centre by 0.1 eV, or by 0.3 for an early metal's d and 0.7 for a metal's p."}, "notes": ["Our DFT code projects the states on free atoms' orbitals, made orthogonal by Löwdin's method, and our own script averages over energy, so counts and shares are approximate.", "A shell's centre is the mean energy of the middle 80% of its filled states, over all its element's atoms, and its marks are the means around their 10% and 90% points. Its count includes its share of the bonds, so a formally empty shell has one too.", "Energies are from the Fermi level, and states are counted down to −12 eV, or −17 for C 2p, S 3p and Br 4p. A shell may have gaps between its marks, so its centre is a mean and needn't be a level. Weight in a distant band can pull a mark far out, and the centre too.", "Densities of states are of both spins, and are converged to about 5%, except beside narrow peaks and in dips. Those at the Fermi level are averaged over about 0.1 eV, so beside a steep edge they take in its tail.", "The rest of the states lies in shells that aren't named, such as most elements' outer s, or in no orbital, as between the atoms.", "These states are calculated without spin–orbit coupling, which would split Br 4p."], "caution": "The crystal's structure or ground state is in some doubt; see the notes after the results.", "structure": {"cell": {"a": 6.252, "b": 7.162, "c": 12.557, "alpha": 71.02, "beta": 83.92, "gamma": 71.89}, "sites": [["C", "2i", 0.0674, 0.3705, 0.1905], ["C", "2i", 0.2077, 0.3317, 0.2889], ["C", "2i", 0.2352, 0.3994, 0.09], ["C", "2i", 0.3599, 0.851, 0.2306], ["C", "2i", 0.4, 0.2586, 0.4738], ["C", "2i", 0.4187, 0.3394, 0.2599], ["C", "2i", 0.4298, 0.1409, 0.799], ["C", "2i", 0.4465, 0.2196, 0.5846], ["C", "2i", 0.4606, 0.391, 0.1361], ["H", "2i", 0.0019, 0.2408, 0.1992], ["H", "2i", 0.0777, 0.4917, 0.8193], ["H", "2i", 0.1667, 0.5476, 0.0265], ["H", "2i", 0.2606, 0.2772, 0.0518], ["H", "2i", 0.2306, 0.8775, 0.1711], ["H", "2i", 0.361, 0.1065, 0.8838], ["H", "2i", 0.3943, 0.7235, 0.8857], ["H", "2i", 0.5046, 0.4596, 0.8968], ["S", "2i", 0.1361, 0.2789, 0.4301], ["S", "2i", 0.2495, 0.1836, 0.6926], ["S", "2i", 0.2906, 0.8, 0.3714], ["S", "2i", 0.4001, 0.7061, 0.6334], ["Br", "1a", 0, 0, 0]], "relaxed_in": "r²SCAN+rVV10", "starting_structure": "a measured one from the Crystallography Open Database"}, "values": {"filled_shells": {"C 2p": {"electrons_per_atom": 3.1, "centre_eV": null, "lower_mark_eV": null, "upper_mark_eV": -3.3}, "H 1s": {"electrons_per_atom": 0.7, "centre_eV": -6.88, "lower_mark_eV": -10.9, "upper_mark_eV": -3.9}, "S 3p": {"electrons_per_atom": 3.9, "centre_eV": null, "lower_mark_eV": null, "upper_mark_eV": -2.3}, "Br 4p": {"electrons_per_atom": 5.7, "centre_eV": -1.88, "lower_mark_eV": -2.1, "upper_mark_eV": -1.8}}, "states_at_the_fermi_level_per_eV_per_atom": 0.11, "mean_states_per_eV_per_atom_in_ranges_from_the_fermi_level": {"−1.5 to 0 eV": 0.047, "−0.3 to 0 eV": 0.09, "0 to 0.3 eV": 0.077, "0 to 1.5 eV": 0.015}, "shares_at_the_fermi_level_percent": {"S 3p": 61, "C 2p": 36, "H 1s": 1, "the rest": 2}, "states_at_the_fermi_level_per_eV_per_atom_of_its_element": {"C 2p": 0.097, "H 1s": 0.004, "S 3p": 0.37, "Br 4p": 0.006}}, "ground_state": {"method": "r²SCAN+rVV10", "program": "our DFT code", "energy_above_hull_meV_per_atom": 186, "magnetic_order": "none"}, "notes_on_the_results": {"notes": ["Part of C 2p lies far down, among the s bands, which pull its lower mark down to −13.4 eV, and can pull its centre too, which comes out at −7.06 eV, so neither is given as a value.", "Part of S 3p lies far down, among the s bands, which pull its lower mark down to −10.1 eV, and can pull its centre too, which comes out at −5.55 eV, so neither is given as a value.", "Within 1.5 eV of the Fermi level the density of states, per eV and atom and averaged over about 0.1 eV, is highest (0.11) at the Fermi level. It stays above half of that from −0.88 to +0.23 eV. Within 1.5 eV of the Fermi level it is lowest (0.000) at +1.00 eV.", "The remaining notes are on the crystal's structure and ground state.", "The ground state's Fermi level lies about 0.9 eV above a gap of about 0.8 eV, with 3 electrons between them for every 43 atoms, and about 0.2 eV below a gap of about 1.5 eV, with 1 hole between them for every 43 atoms. A functional without exact exchange, or a high symmetry, can spread out a carrier that the real crystal traps."]}, "run_times": {"this_property": ["Our DFT code, r²SCAN+rVV10 single point with density of states (43 atoms, 108 k-points, 660-point k-mesh for the density of states): 2.0 min on 16 vCPUs (AMD EPYC)."]}}